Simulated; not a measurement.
{"formula": "ZnMnP2O7", "space_group": "P-1", "property": "band gap", "method": {"name": "HSE06, without phonons or spin–orbit coupling", "program": "dft"}, "notes": ["Whether the gap is direct is judged in the zone of the magnetic cell, which is twice as large as the crystal's primitive cell and folds its bands.", "Excitations within a partly filled d shell can absorb light far below this gap.", "The remaining notes are on the crystal's structure and ground state.", "r²SCAN+U can choose the wrong magnetic order, or give one to a crystal that really has none."], "caution": "The crystal's structure or ground state is in some doubt; see the notes after the results.", "structure": {"cell": {"a": 5.353, "b": 6.5, "c": 7.444, "alpha": 80.39, "beta": 84.83, "gamma": 72.67}, "sites": [["Zn", "2i", 0.1801, 0.3478, 0.3523], ["Mn", "2i", 0.2011, 0.8436, 0.8408], ["P", "2i", 0.2819, 0.8104, 0.3938], ["P", "2i", 0.2869, 0.315, 0.9135], ["O", "2i", 0.1151, 0.6521, 0.4233], ["O", "2i", 0.1208, 0.0457, 0.3369], ["O", "2i", 0.1317, 0.5404, 0.8268], ["O", "2i", 0.1367, 0.1478, 0.9277], ["O", "2i", 0.4018, 0.3149, 0.0941], ["O", "2i", 0.4602, 0.7553, 0.216], ["O", "2i", 0.4491, 0.7851, 0.5549]], "relaxed_in": "r²SCAN+U (U = 1.7 eV on Mn)", "starting_structure": "a calculated one from the Materials Project"}, "values": {"band_gap_eV": 5.03, "gap_type": "indirect", "least_direct_gap_eV": 5.12, "sizes_of_the_largest_moments_within_atomic_spheres_μB": {"Mn": 4.23}}, "ground_state": {"method": "r²SCAN+U", "program": "dft", "energy_above_hull_meV_per_atom": 8, "band_gap_eV": 3.91, "magnetic_order": "antiferromagnetic"}, "notes_on_the_results": {"notes": ["The remaining notes are on the crystal's structure and ground state.", "The crystal lies 8 meV per atom above another structure of this formula, one from the Materials Project in space group P2_1/c."], "on_the_method": {"known_error": "We have no test on such salts of divalent manganese, and in our tests on ten ionic halides without moments, to which it gave 4 to 6 eV, HSE06 was 1.1 to 2.6 eV narrower than the measured band gap."}}, "run_times": {"this_property": ["HSE06 single point with band energies (44 atoms, 12 k-points, bands at 7 k-points, spin-polarised): 85 s on 16 vCPUs (AMD EPYC)."]}}